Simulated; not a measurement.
{"formula": "HfZrIr2", "space_group": "Cmcm", "property": "optical response and colour of a metal", "method": {"name": "r²SCAN", "program": "dft", "known_error": "In our tests on 21 metals, its reflectance near 633 nm missed the measured one by 4 percentage points in the median, but by 19 to 28 in copper, TiN and AuAl₂, and in an earlier test by 38 in VN."}, "notes": ["The spectrum is that of independent particles, without local fields or spin–orbit coupling. The free electrons' damping isn't calculated, but taken as 0.1 eV. The transitions between bands are smeared by 0.1 eV, and their lifetimes, which would smooth peaks and dips, are left out.", "A reflectance is a flat surface's at normal incidence, and the colour is that of its mirror reflection in daylight. They and ε are means over polarisations. The film is free-standing and has that mean ε, and the sunlight is AM1.5G. The sphere is far smaller than the wavelength, and a value for a range is a mean over photon energy.", "The lowest plasmon is taken as the first energy at which ε₁ rises through zero with an ε₂ under 2, or under 5 if that zero is sharp. The strongest peak of energy loss can lie far higher. Over 8 eV ε₁ often grazes zero, so the plasmon can be many eV wide, and another zero could have counted. Its energy hasn't been tested against measurement."], "values": {"unscreened_plasma_energy_of_free_electrons_eV": 4.18, "least_unscreened_plasma_energy_over_polarisations_eV": 2.19, "polarisation_of_plasmon_and_onset": "along a", "lowest_plasmon_eV": 13.9, "interband_onset_eV": null, "reflectance_percent": {"450 nm": 46, "550 nm": 50, "633 nm": 52, "650 nm": 53}, "permittivity_at_633_nm": {"ε1": 5.6, "ε2": 22}, "interband_ε2": {"0.5 eV": 32, "0.75 eV": 26, "1 eV": 34, "1.25 eV": 31, "1.5 eV": 25, "2 eV": 21, "3 eV": 17, "5 eV": 14}, "colour_CIELAB": {"L*": 76, "a*": 0, "b*": 4, "C*": 4}, "sunlight_absorbed_by_an_opaque_piece_percent": 44, "daylight_through_a_10_nm_film_percent": 22, "width_of_hyperbolic_range_eV": 0.0, "absorption_of_a_small_sphere_in_water_um2_per_um3": {"400 to 700 nm": 12, "700 to 1350 nm": 4.1}, "mean_interband_ε2_from_800_to_2500_nm": 29}, "structure": {"cell": {"a": 3.389, "b": 19.729, "c": 4.328}, "sites": [["Hf", "4c", 0, 0.1957, 0.25], ["Zr", "4c", 0, 0.9384, 0.25], ["Ir", "4c", 0, 0.3316, 0.25], ["Ir", "4c", 0, 0.5568, 0.25]], "relaxed_in": "r²SCAN", "starting_structure": "a calculated one from the Open Quantum Materials Database"}, "ground_state": {"method": "r²SCAN", "program": "dft", "energy_above_hull_meV_per_atom": 49, "magnetic_order": "none"}, "notes_on_the_results": {"notes": ["The free electrons' plasma energy is 4.18 eV (5.8 along a, 2.2 along b and 3.7 along c). The plasmon is given for light polarised along a, where the crystal conducts best. That polarisation's ε₁ first rises through zero at 2.10 eV, but with an ε₂ of 13 that is too damped to count as a plasmon. The lowest zero that is sharp, or has little loss, is the plasmon at 13.90 eV.", "Up to 8 eV, the mean ε₂ of the transitions between bands has local peaks of 36 at 1.1 eV and 19 at 4.3 eV. For light polarised along a, the ε₂ of the transitions between bands is already over 1 at 0.3 eV, the lowest energy that is looked at, so no onset is given. A clear window, in which it stays under 1 just above the plasmon, is looked for only where the plasmon lies under 5 eV.", "At 633 nm, by axis, ε is −1.4 + 14i along a, 7.1 + 25i along b and 11 + 25i along c. Depending on the polarisation, it reflects 50% along a, 54% along b and 53% along c, a contrast of 4 points.", "The absorption of a small sphere of it in water has no strong, clear peak between 0.5 and 5 eV, but rises to 38 μm² per μm³ by 5 eV. The sphere's plasmon needs ε₁ near −3.5 and a small ε₂.", "From 0.3 eV, the lowest energy that is looked at, to 2.09 eV, ε₁ is negative for one polarisation and positive for another, and that is the widest of several such stretches. But to count as hyperbolic it has to be larger in size than ε₂ in both, and no such range is 0.05 eV wide. Within that stretch it comes nearest at 1.19 eV, where ε is −32 + 37i along a, 25 + 38i along b and 23 + 27i along c.", "The remaining notes are on the crystal's structure and ground state.", "The crystal lies 49 meV per atom above another structure of this formula, one from OQMD in space group Cmcm too but with its atoms arranged differently."]}, "run_times": {"this_property": ["r²SCAN single point with independent-particle optics (8 atoms, 450 k-points, 225-point k-mesh for the optics, 158 bands, k·p interpolation between the k-points): 1.9 min on 4 vCPUs (Intel Xeon)."]}}